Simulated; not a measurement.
{"formula": "CsOH", "space_group": "Pnma", "property": "point defect", "of": {"defect": "interstitial H"}, "method": {"name": "DD-RSH-CAM supercell at one k-point, with the atoms held where r²SCAN left them after a search in PBEsol, and corrected for its size", "program": "VASP 6.6.1, with our DFT code for the band gap and the permittivities, and pydefect 0.10.1 for the correction", "known_error": "Hydrogen's levels were 0.13 eV from measured ones on average in eight semiconductors, though in wide gaps it came out deep where a shallow state is also seen."}, "notes": ["Charges from +1 to −1 were calculated, in a supercell of 60 atoms whose images lie 9.8 Å apart. There, at one mean-value k-point, away from Γ, VASP relaxed ten defect structures with PBEsol, and then, with r²SCAN, the best at each charge that the defect held. A relaxation stops, often at its first step in the second functional, once it is predicted to gain under 4 meV more in the first or 8 meV in the second, and that gain is counted. One that runs out of steps may have up to 50 meV left. The size correction (after Kumagai and Oba) uses a static permittivity of 10.5 to 12.3 by axis.", "VASP then ran DD-RSH-CAM on four of the defect's structures and on the perfect cell, with the atoms held. Those are the states that were stable in r²SCAN or might become so, and the hybrid hasn't tested any other charge. The valence-band top is the perfect cell's highest level, moved by r²SCAN's step from its k-point to the true top, and the gap of 7.8 eV is DD-RSH-CAM's by our DFT code. DD-RSH-CAM's share of exact exchange falls from 100% at short range to 36% at long range, which is the inverse of the crystal's electronic permittivity, and is half way between at 0.4 Å.", "Only its likeliest places were calculated, so a lower one may have been missed. Only the nearest neighbours are listed, so longer bonds may be left out.", "In our tests on nine oxides of Zn, Cd or main-group metals, DD-RSH-CAM's gap was always wider than the measured one, by 0.7 eV on average. So this gap may be too wide, and levels may lie nearer one edge or both than is given.", "The remaining notes are on the crystal's structure and ground state.", "The gap in r²SCAN is typically 20 to 30% too narrow, by our tests."], "caution": "Some of these results are doubtful; see the notes after them.", "structure": {"cell": {"a": 4.502, "b": 4.332, "c": 11.414}, "sites": [["Cs", "4c", 0.2466, 0.25, 0.1117], ["O", "4c", 0.222, 0.25, 0.844], ["H", "4c", 0.377, 0.25, 0.7849]], "relaxed_in": "r²SCAN", "starting_structure": "a calculated one from the Materials Cloud three-dimensional crystals database, as copied in the data set Massive Atomic Diversity"}, "values": {"host_band_gap_eV": 7.77, "stable_charges": [1, -1], "transition_levels": [{"charges": "+1/-1", "above_valence_band_eV": 5.61, "below_conduction_band_eV": 2.16}]}, "ground_state": {"method": "r²SCAN", "program": "our DFT code", "energy_above_hull_meV_per_atom": 0, "magnetic_order": "none"}, "notes_on_the_results": {"notes": ["As the Fermi level rises through the gap, the defect's charge goes from +1 to −1. (+1/−1) lies 5.61 eV above the valence-band top and 2.16 eV below the conduction-band bottom. It takes more than one electron at once (negative U), and there the charge 0 lies 0.80 eV higher.", "Counting from the valence-band top, the study from r²SCAN's energies, in HSE06's gap of 5.4 eV, has (+1/−1) at 3.87 eV. That puts (+1/−1) 1.56 eV below HSE06's conduction-band bottom.", "At a charge of +1, it has 1 O at 0.97 Å, and one H atom has moved 1.2 Å away from it. At a charge of −1, it has 2 H at 1.69 Å, and 2 H atoms have moved 1.2 to 1.3 Å towards it.", "At a charge of +1, DD-RSH-CAM leaves a force of 2.2 eV/Å, net of any in the perfect cell, on an atom, so that state might gain up to some tenths of an eV by relaxing."]}, "run_times": {"this_property": ["Our DFT code, r²SCAN DFPT permittivity and Born charges with their ground state (12 atoms, 48 k-points, further k-points of its own for the field's response): 9 s on 16 vCPUs (AMD EPYC).", "Our DFT code, RPA@r²SCAN dielectric matrix at one q-point with its ground state (12 atoms, 4 k-points, 929 empty bands, 150 eV screening cutoff): 31 s on 16 vCPUs (Intel Xeon).", "Our DFT code, DD-RSH-CAM single point (12 atoms, 24 k-points): 41 s on 16 vCPUs (Intel Xeon).", "Our DFT code, DD-RSH-CAM's screened stand-in single point with band energies (12 atoms, 24 k-points, bands at 1 k-point): 21 s on 16 vCPUs (AMD EPYC).", "Our DFT code, r²SCAN single point (12 atoms, 48 k-points): 8 s on 4 vCPUs (Intel Xeon).", "Our DFT code, HSE06 single point with band energies (12 atoms, 24 k-points, bands at 1 k-point): 27 s on 16 vCPUs (AMD EPYC).", "Our DFT code, r²SCAN single point with band energies (12 atoms, 96 k-points, bands at 4 k-points): 14 s on 4 vCPUs (Intel Xeon).", "Our DFT code, r²SCAN DFPT Γ-point phonons, permittivity and Born charges with their ground state (12 atoms, 48 k-points, further k-points of its own for the field's response): 19 s on 16 vCPUs (AMD EPYC).", "pydefect, finite-size charge corrections, 17 runs: 2 to 4 s each on 4 vCPUs, summing to 38 s.", "Its runs, timed or not, include those on the perfect crystal, and the semilocal search for the defect's structures."]}}